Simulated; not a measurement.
{"formula": "Ba4AgAu", "space_group": "P4/mmm", "property": "Mössbauer parameters", "of": {"nucleus": "197Au"}, "method": {"name": "r²SCAN", "program": "dft", "known_error": "Those of linear gold(I) were 11 to 38% too small, and those of square-planar gold(III) up to 1.9 mm/s off, most of all where the measured one is near zero. These runs use the DFT code's usual PAW data, as the ground state did."}, "notes": ["The hyperfine field rests on the calculated magnetic order, leaves out its orbital and dipolar parts, which can be as large, and isn't given as a value. It has hardly been tested at this nucleus, and may be several times off.", "Spin–orbit coupling is left out, which can move the gradients at and beside Au. In our tests it moved some heavy elements' by next to nothing, and Bi's in Bi₂Se₃ by over half.", "The gradients are those of the magnetic state, whose order, uneven filling of the orbitals or slight distortion can give a site a gradient or an asymmetry that the structure's symmetry forbids.", "The line was fitted to shifts from −1.47 to +2.45 mm/s, so one outside that range may be further off.", "The remaining notes are on the crystal's structure and ground state.", "r²SCAN can give a metal moments that are too large, or that the real one lacks, and can choose the wrong order."], "caution": "The crystal's structure or ground state is in some doubt; see the notes after the results.", "structure": {"cell": {"a": 5.687, "c": 8.009}, "sites": [["Ba", "4i", 0, 0.5, 0.2586], ["Ag", "1a", 0, 0, 0], ["Au", "1d", 0.5, 0.5, 0.5]], "relaxed_in": "r²SCAN", "starting_structure": "a calculated one from the Alexandria database"}, "values": {"sites": {"Au": {"isomer_shift_mm_per_s": null, "quadrupole_splitting_mm_per_s": 0.86, "Vzz_1e21_V_per_m2": 8.15, "asymmetry": 0, "Vzz_axis": "along c", "contact_hyperfine_field_T": null}}}, "ground_state": {"method": "r²SCAN", "program": "dft", "energy_above_hull_meV_per_atom": 53, "magnetic_order": "ferromagnetic", "kind_of_order_is_decided_in_this_method": false}, "notes_on_the_results": {"notes": ["The parameters are for atoms at rest. Velocities are for the γ ray of 77.3 keV. The splitting has the sign of eQVzz, for the ground level's tabulated quadrupole moment Q of +547 mb (Stone, IAEA, INDC(NDS)-0833, 2021).", "At Au the isomer shift comes out as +6.95 mm/s.", "At Au the calculation gives a contact hyperfine field of −81.2 T, counted as positive along the crystal's net spin moment.", "The isomer shift is against a source in Pt, from the density at the nucleus by a straight line that is fitted to the measured shifts of 12 sites. It misses those by nearly a fifth of their range, so the shift isn't given as a value.", "The remaining notes are on the crystal's structure and ground state.", "The crystal's relaxation began in space group C2/m with 6 atoms in the primitive cell, and ended within 0.03 Å of the higher symmetry of space group P4/mmm.", "The magnetic order is undecided, since no order with opposed spins was tried."]}, "run_times": {"this_property": ["r²SCAN single point with electric field gradients (6 atoms, 1,536 k-points, spin-polarised): 6.7 min on 16 vCPUs (Intel Xeon).", "r²SCAN single point with electric field gradients on a coarser k-mesh as a check (6 atoms, 720 k-points, spin-polarised): 1.7 min on 16 vCPUs (Intel Xeon).", "Together these used 2.2 vCPU-hours."]}}